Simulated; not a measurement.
{"formula": "FeAlB", "space_group": "Pmma", "property": "a calculation that gave no result", "of": {"calculation": "magnetocrystalline anisotropy", "settings": {"functional": "r2SCAN", "self-consistent": false}}, "method": {"name": "magnetocrystalline anisotropy, for the crystal as relaxed in r²SCAN", "program": "dft"}, "notes": ["The remaining notes are on the crystal's structure and ground state.", "r²SCAN puts the magnetic metals Cr, Fe and Co too low in energy beside many of their compounds, so one that has been made can seem unstable, most of all where that element is among its competing phases.", "r²SCAN can give a metal moments that are too large, or that the real one lacks, and can choose the wrong order."], "structure": {"cell": {"a": 9.947, "b": 3.045, "c": 5.765}, "sites": [["Fe", "2e", 0.25, 0, 0.184], ["Fe", "4i", 0.1201, 0, 0.5727], ["Al", "2f", 0.25, 0.5, 0.8455], ["Al", "4j", 0.0522, 0.5, 0.2408], ["B", "2f", 0.25, 0.5, 0.4432], ["B", "4i", 0.0814, 0, 0.9455]], "relaxed_in": "r²SCAN", "starting_structure": "a calculated one from the Alexandria database"}, "ground_state": {"method": "r²SCAN", "program": "dft", "energy_above_hull_meV_per_atom": 135, "magnetic_order": "ferrimagnetic"}, "notes_on_the_results": {"notes": ["The anisotropy is not settled, since the spins' response to spin–orbit coupling comes out unstable. An unstable response may be the method's fault, or the calculated collinear order may be no minimum."]}, "run_times": {"this_calculation": ["r²SCAN single point with force-theorem magnetic anisotropy, stopped by an error, 3 runs (18 atoms, 240 k-points, spin-polarised): 65 s to 2.2 min each on 16 vCPUs (AMD EPYC), summing to 4.5 min."]}}